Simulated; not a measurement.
{"formula": "Ba2N", "space_group": "P-3m1", "property": "orbital make-up of the electronic states", "method": {"name": "r²SCAN+rVV10, with Löwdin's projections of the states", "program": "our DFT code", "known_error": "In our tests on 61 crystals, our DFT code and VASP agreed within 0.05 eV on a centre and 1 point on a share nine times in ten, but another choice of orbitals often changes a share by 10 to 60% of itself, and typically moves a centre by 0.1 eV, or by 0.3 for an early metal's d and 0.7 for a metal's p."}, "notes": ["Our DFT code projects the states on free atoms' orbitals, made orthogonal by Löwdin's method, and our own script averages over energy, so counts and shares are approximate.", "A shell's centre is the mean energy of the middle 80% of its filled states, over all its element's atoms, and its marks are the means around their 10% and 90% points. Its count includes its share of the bonds, so a formally empty shell has one too.", "What a shell has below the lowest energy that is counted, as in the 2s bands of N, O and F, is left out, so its count can be short.", "Energies are from the Fermi level, and states are counted down to −12 eV, or −17 for Ba 5p. A shell may have gaps between its marks, so its centre is a mean and needn't be a level. Weight in a distant band can pull a mark far out, and the centre too.", "Densities of states are of both spins, and are converged to about 5%, except beside narrow peaks and in dips. Those at the Fermi level are averaged over about 0.1 eV, so beside a steep edge they take in its tail.", "The rest of the states lies in shells that aren't named, such as most elements' outer s, or in no orbital, as between the atoms. Most metals' empty p shells aren't projected on, so their neighbours' counts and shares take in part of that weight.", "The empty d shell of Ba is projected on for the shares, and not for the counts.", "The d shell of Ba is wide enough to take in part of the neighbours' states, so its weight at the Fermi level can be too high.", "These states are calculated without spin–orbit coupling, which would split Ba 5p."], "structure": {"cell": {"a": 3.972, "c": 7.593}, "sites": [["Ba", "2d", "1/3", "2/3", 0.1968], ["N", "1a", 0, 0, 0]], "relaxed_in": "r²SCAN+rVV10", "starting_structure": "a calculated one from the Alexandria database"}, "values": {"filled_shells": {"Ba 5p": {"electrons_per_atom": 5.9, "centre_eV": -13.91, "lower_mark_eV": -15.1, "upper_mark_eV": -12.9}, "N 2p": {"electrons_per_atom": 4.7, "centre_eV": -2.08, "lower_mark_eV": -2.5, "upper_mark_eV": -1.8}}, "states_at_the_fermi_level_per_eV_per_atom": 0.6, "mean_states_per_eV_per_atom_in_ranges_from_the_fermi_level": {"−1.5 to 0 eV": 0.22, "−0.3 to 0 eV": 0.41, "0 to 0.3 eV": 0.58, "0 to 1.5 eV": 0.86}, "shares_at_the_fermi_level_percent": {"Ba 5d": 71, "N 2p": 8, "the rest": 21}, "states_at_the_fermi_level_per_eV_per_atom_of_its_element": {"Ba 5d": 0.64, "N 2p": 0.14}}, "ground_state": {"method": "r²SCAN+rVV10", "program": "our DFT code", "energy_above_hull_meV_per_atom": 0, "magnetic_order": "none"}, "notes_on_the_results": {"notes": ["Within 1.5 eV of the Fermi level the density of states, per eV and atom and averaged over about 0.1 eV, is highest (1.33) at +0.90 eV. Within 1.5 eV of the Fermi level it is lowest (0.013) at the lower end of that range."]}, "run_times": {"this_property": ["Our DFT code, r²SCAN+rVV10 single point with density of states, 2 runs (3 atoms, 500 k-points, 3,249-point k-mesh for the density of states): 21 s each on 4 vCPUs (AMD EPYC).", "Of these, the runs added for the analysis of the shells (methods run: r²SCAN+rVV10) used 84 vCPU-seconds.", "Of these, the runs added for the analysis of the Fermi level (methods run: r²SCAN+rVV10) used 84 vCPU-seconds.", "A calculation may also rest on runs that weren't added for it."]}}